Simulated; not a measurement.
{"material": "amorphous Si₆₈H₂₄C₈ at 2.357 g/cm³", "family": "covalent amorphous films", "design": {"base": "Si", "second": "H", "second_percent": 24, "third": "C", "third_percent": 8, "fourth": null, "fourth_percent": 0, "packing": 105}, "nominal_atomic_percent": {"C": 8.0, "H": 24.0, "Si": 68.0}, "method": "One cell of this glass, which learned potentials quenched from the melt and DFT then relaxed. One cell's values scatter about the glass's. Springs hindered gas molecules from forming while it was hot, and where there is Si they also hinder any O from bonding to C or H. The density is an input. So fast a quench leaves far more dangling bonds than a real film has, and the composition may really crystallise or unmix. VASP then calculated the cells in r²SCAN+rVV10 at one k-point, without spin. A cell counts as relaxed if no force is over 0.15 eV/Å. A learned potential proposes how the ions follow a strain or a field, and directions in which it slides are pinned. That can leave one cell's modulus a fifth too high. The moduli are Voigt's averages, an upper bound. Neighbours are counted within 0.4 Å of the sum of their covalent radii but not across four-membered rings, and their means are over the atoms other than hydrogen. The mean bond length averages each kind of bond's median, and leaves out bonds to hydrogen. The formation energy is from the elements' crystals and molecules, whose runs had their own cutoff and k-meshes, with no correction. The electrons' responses are plain r²SCAN's. The spectrum is of independent electrons on a finer mesh, with the empty bands raised by HSE06's shift. The index is at 633 nm, from ε∞ in a finite field, with that spectrum's dispersion. A defect's absorption can pull a cell's index below √ε∞.", "check_against_measurements": {"summary": "Against measurements on deposited films, at their measured densities, this method's mean error, and its root-mean-square error in a change, were: Young's modulus 15% high and 31% (9 cases, and 4 with no value); index 31% high and 76% (10 cases, and 7 with no value); dielectric constant κ 4% low and 23% (13 cases, and 1 with no value). Over amorphous materials of all sorts, they were 1% high and 2% for 50 bond lengths, and 1% high and 13% for 53 coordination numbers. The index did no better than predicting no change. No formation energy or thermal conductivity was compared.", "properties": {"Young's modulus": {"bar": "missed, with an error in a change of 31%, against a bar of 22% and 143% for predicting no change", "least_change_taken_as_resolved": "37%"}, "dielectric constant κ": {"bar": "missed, with an error in a change of 23%, against a bar of 15% and 40% for predicting no change", "least_change_taken_as_resolved": "27%"}, "mean bond length": {"bar": "missed, with an error in a change of 2.7% among films, against a bar of 2% and 22% for predicting no change", "least_change_taken_as_resolved": "4%"}, "mean coordination number": {"bar": "missed, with an error in a change of 13% (15% among films), against a bar of 10% and 69% for predicting no change", "least_change_taken_as_resolved": "17%"}}, "failed": {"refractive index": "an error in a change of 76%, against a bar of 3.5% and 18% for predicting no change"}}, "caution": "Some of these results are doubtful; see the notes after them.", "atoms_in_the_cell": {"C": 9, "H": 28, "Si": 80}, "density_g_per_cm3": 2.357, "youngs_modulus_gpa": 115.176, "mean_coordination": 4.022, "mean_bond_length_angstrom": 2.282, "formation_energy_ev_per_atom": 0.182, "pressure_gpa": 5.155, "bulk_modulus_gpa": 89.604, "shear_modulus_gpa": 44.789, "hse06_gap_between_levels_at_gamma_ev": 0.616, "failures": ["It gave no response to a field. Its ε∞ was very uneven or far too large, as a level in the gap can make it, and is left out."], "structure_from_the_learned_potential": {"cubic_cell_side_angstrom": 11.885, "positions_angstrom": {"C": [[1.541, 1.07, 10.073], [11.387, 6.543, 9.356], [3.858, 11.598, 0.172], [4.247, 8.611, 0.109], [0.873, 0.807, 11.413], [3.909, 0.048, 10.572], [2.266, 9.363, 9.76], [3.055, 1.215, 10.125], [3.223, 10.201, 2.751]], "H": [[1.377, 1.361, 0.32], [2.125, 9.381, 8.683], [2.069, 6.825, 8.427], [11.037, 6.006, 10.23], [1.268, 0.279, 9.372], [1.467, 8.748, 10.176], [0.174, 10.609, 0.768], [1.177, 1.996, 9.622], [3.752, 11.079, 9.929], [0.645, 6.583, 7.007], [1.391, 3.301, 11.203], [1.859, 2.355, 7.109], [1.239, 11.605, 1.566], [1.87, 9.64, 0.512], [3.584, 3.471, 9.329], [3.416, 0.536, 0.739], [1.011, 11.645, 11.646], [2.871, 6.414, 6.317], [3.29, 2.065, 10.772], [2.99, 11.411, 7.935], [11.859, 7.467, 9.665], [4.896, 11.549, 0.527], [2.108, 10.364, 10.136], [0.236, 5.94, 8.838], [3.388, 1.495, 9.122], [10.56, 6.759, 8.685], [4.94, 0.332, 10.343], [5.175, 11.772, 7.876]], "Si": [[7.505, 11.76, 9.931], [3.889, 8.468, 10.152], [11.762, 2.061, 4.508], [6.405, 2.473, 8.008], [3.728, 6.943, 0.808], [4.291, 4.748, 9.539], [7.879, 3.182, 0.868], [10.008, 6.319, 1.321], [6.017, 8.652, 0.635], [11.463, 10.208, 3.686], [7.07, 1.882, 4.277], [2.377, 3.372, 2.314], [0.106, 7.469, 0.931], [11.16, 9.473, 7.716], [2.39, 11.227, 6.597], [6.787, 6.421, 0.354], [10.727, 1.302, 8.224], [4.907, 5.18, 11.717], [6.083, 5.955, 6.251], [8.709, 7.706, 2.808], [10.546, 3.368, 10.845], [8.174, 11.344, 1.698], [10.305, 2.856, 2.936], [9.017, 8.85, 6.825], [1.343, 3.756, 7.227], [7.602, 10.598, 6.187], [1.625, 5.101, 3.704], [8.819, 6.565, 11.215], [3.251, 9.987, 0.873], [9.488, 4.278, 7.387], [8.75, 8.73, 10.479], [8.669, 2.084, 7.339], [7.445, 10.246, 11.654], [4.545, 6.972, 2.998], [6.572, 1.927, 10.317], [1.986, 1.54, 3.724], [7.778, 7.828, 8.583], [6.184, 4.801, 8.244], [4.482, 3.59, 1.438], [1.178, 7.274, 2.982], [6.264, 0.479, 2.554], [8.277, 3.501, 10.498], [8.361, 5.451, 5.678], [10.864, 4.206, 1.132], [11.352, 3.926, 5.847], [10.7, 9.776, 9.979], [11.621, 8.041, 4.619], [5.331, 4.789, 3.189], [3.619, 0.756, 5.18], [1.749, 6.283, 11.721], [2.804, 8.929, 6.005], [8.423, 3.849, 3.955], [2.677, 5.039, 5.802], [11.166, 9.53, 0.359], [7.474, 5.086, 2.234], [11.151, 5.262, 3.915], [10.9, 1.213, 11.517], [9.729, 9.741, 2.196], [8.208, 5.481, 9.159], [6.454, 8.32, 2.906], [1.195, 4.144, 0.516], [10.778, 0.059, 5.021], [0.026, 11.565, 6.971], [8.604, 0.66, 5.489], [4.8, 4.266, 5.342], [5.005, 8.142, 6.413], [5.631, 8.754, 8.558], [9.39, 1.398, 1.392], [6.357, 10.899, 8.113], [4.604, 11.118, 3.684], [9.425, 7.388, 4.993], [0.757, 8.018, 6.656], [5.917, 1.961, 0.758], [11.403, 3.518, 8.684], [5.373, 2.123, 5.918], [2.839, 6.474, 9.642], [6.012, 9.608, 4.82], [2.961, 8.58, 3.681], [1.619, 11.223, 2.925], [9.825, 0.002, 9.903]]}}, "structure_relaxed_by_dft": {"cubic_cell_side_angstrom": 11.885, "positions_angstrom": {"C": [[1.584, 1.099, 10.059], [11.38, 6.551, 9.394], [3.86, 11.596, 0.153], [4.236, 8.614, 0.106], [0.921, 0.814, 11.397], [3.935, 0.022, 10.548], [2.252, 9.373, 9.735], [3.101, 1.204, 10.098], [3.207, 10.218, 2.741]], "H": [[1.416, 1.375, 0.311], [2.089, 9.347, 8.655], [2.017, 6.84, 8.46], [11.043, 6.048, 10.297], [1.274, 0.343, 9.326], [1.465, 8.765, 10.193], [0.14, 10.676, 0.733], [1.238, 2.059, 9.653], [3.778, 11.047, 9.904], [0.634, 6.559, 6.985], [1.439, 3.313, 11.236], [1.937, 2.31, 7.153], [1.212, 11.628, 1.562], [1.845, 9.67, 0.505], [3.562, 3.452, 9.342], [3.41, 0.544, 0.708], [1.066, 11.644, 11.619], [2.948, 6.41, 6.451], [3.361, 2.047, 10.754], [2.977, 11.387, 7.955], [0.002, 7.475, 9.662], [4.896, 11.541, 0.524], [2.097, 10.389, 10.084], [0.196, 5.907, 8.871], [3.436, 1.481, 9.09], [10.533, 6.772, 8.742], [4.975, 0.298, 10.327], [5.168, 11.765, 7.873]], "Si": [[7.521, 11.761, 9.908], [3.876, 8.474, 10.142], [11.725, 2.133, 4.509], [6.405, 2.479, 8.03], [3.741, 6.933, 0.81], [4.253, 4.742, 9.515], [7.859, 3.188, 0.823], [10.047, 6.37, 1.326], [6.014, 8.669, 0.641], [11.435, 10.232, 3.671], [7.036, 1.91, 4.244], [2.353, 3.378, 2.335], [0.138, 7.505, 0.965], [11.156, 9.46, 7.701], [2.388, 11.225, 6.602], [6.786, 6.402, 0.404], [10.72, 1.28, 8.178], [4.908, 5.178, 11.701], [6.098, 5.98, 6.237], [8.732, 7.691, 2.806], [10.554, 3.351, 10.814], [8.178, 11.335, 1.693], [10.255, 2.869, 2.886], [9.003, 8.873, 6.812], [1.423, 3.712, 7.284], [7.588, 10.629, 6.182], [1.711, 5.13, 3.773], [8.795, 6.579, 11.252], [3.235, 9.994, 0.858], [9.475, 4.273, 7.453], [8.727, 8.725, 10.485], [8.67, 2.092, 7.337], [7.429, 10.253, 11.638], [4.546, 6.978, 3.01], [6.523, 1.909, 10.302], [1.956, 1.56, 3.756], [7.782, 7.827, 8.568], [6.16, 4.832, 8.246], [4.431, 3.557, 1.395], [1.158, 7.282, 3.037], [6.263, 0.488, 2.534], [8.293, 3.436, 10.453], [8.399, 5.421, 5.693], [10.793, 4.232, 1.061], [11.386, 3.892, 5.987], [10.683, 9.758, 9.959], [11.592, 8.086, 4.647], [5.245, 4.752, 3.167], [3.617, 0.765, 5.182], [1.748, 6.276, 11.764], [2.797, 8.929, 5.993], [8.423, 3.854, 3.953], [2.728, 5.059, 5.887], [11.204, 9.545, 0.322], [7.361, 5.01, 2.246], [11.257, 5.026, 3.947], [10.936, 1.2, 11.487], [9.738, 9.714, 2.139], [8.175, 5.48, 9.222], [6.469, 8.32, 2.895], [1.153, 4.144, 0.543], [10.739, 0.107, 4.989], [0.019, 11.547, 6.924], [8.561, 0.701, 5.467], [4.817, 4.262, 5.347], [5.005, 8.158, 6.397], [5.623, 8.733, 8.556], [9.403, 1.385, 1.342], [6.35, 10.886, 8.113], [4.605, 11.134, 3.673], [9.415, 7.404, 5.012], [0.763, 8.003, 6.669], [5.893, 1.948, 0.728], [11.453, 3.469, 8.696], [5.368, 2.111, 5.938], [2.808, 6.473, 9.658], [6.026, 9.616, 4.798], [2.95, 8.586, 3.672], [1.591, 11.245, 2.927], [9.846, 0.001, 9.881]]}}, "notes_on_the_results": {"known_limit": "A later test found that the cells of amorphous Si₆₈H₂₄C₈ at 2.357 g/cm³ (a packing of 105) have partly unmixed. On average, Si is 95% of the atoms in a cell's richer half and 49% in the other, where a random mix would give about 75% and 61%. The means over the cells may therefore depend on their size, and needn't be a uniform film's. "}, "run_times": ["melt and quenches on learned NEPs in LAMMPS, and an anneal on PET-MAD-S 1.6, 6 runs (117 to 124 atoms): 3,238 to 3,885 s each on 4 vCPUs (Intel Xeon).", "r²SCAN+rVV10 relaxation in VASP, 6 runs (117 to 124 atoms): 470 to 1,177 s each on 16 vCPUs (AMD EPYC, Intel Xeon).", "r²SCAN response to a field in VASP, 3 runs (117 to 119 atoms): 1,779 to 2,422 s each on 16 vCPUs (AMD EPYC).", "r²SCAN+rVV10 force constants in VASP, 3 runs (117 to 119 atoms): 642 to 830 s each on 16 vCPUs (AMD EPYC, Intel Xeon).", "r²SCAN+rVV10 elastic constants in VASP, 6 runs (117 to 124 atoms): 979 to 1,602 s each on 16 vCPUs (AMD EPYC, Intel Xeon).", "HSE06 levels in VASP, 4 runs (117 to 122 atoms): 118 to 145 s each on 16 vCPUs (AMD EPYC, Intel Xeon).", "r²SCAN optical spectrum in VASP, 4 runs (117 to 122 atoms): 485 to 637 s each on 16 vCPUs (AMD EPYC, Intel Xeon).", "r²SCAN response to a field in VASP, with no result: 83 s on 16 vCPUs (AMD EPYC)."]}